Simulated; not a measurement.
{"material": "amorphous Zn₄₄Ga₂₈Sn₂₈ oxide", "family": "amorphous oxide semiconductors", "design": {"base": "Zn", "second": "Ga", "second_percent": 28, "third": "Sn", "third_percent": 28, "fourth": null, "fourth_percent": 0}, "nominal_atomic_percent": {"Ga": 11.57, "O": 58.68, "Sn": 11.57, "Zn": 18.18}, "method": "One cell of this glass, which learned potentials quenched from the melt and DFT then relaxed. One cell's values scatter about the glass's. Springs kept the hot anions from pairing. So fast a quench leaves more disorder than a real glass has, and the composition may really crystallise or unmix. VASP then calculated the cells in r²SCAN+rVV10 at one k-point, without spin. A cell counts as relaxed if no force is over 0.15 eV/Å. A learned potential proposes how the ions follow a strain or a field, and directions in which it slides are pinned. That can leave one cell's modulus a fifth too high. The moduli are Voigt's averages, an upper bound. Neighbours are counted within 1.32 times the cation's usual distance to its three nearest anions, and their means are over the cations. The mean bond length averages each kind of bond's median. The formation energy is from the elements' crystals and molecules, whose runs had their own cutoff and k-meshes, with no correction. The electrons' responses are plain r²SCAN's. ε∞ is from our DFT code, by perturbation theory on a 3×3×3 mesh, with the cells as VASP had relaxed them. The ions' part of κ is VASP's, with Born charges from a finite field at one k-point. The spectrum is VASP's, of independent electrons on a 3×3×3 mesh, with the empty bands raised by HSE06's shift. Tauc's line is fitted where α is 30,000 to 200,000 per cm, and no gap is given where it ends well below the cells' lowest transitions. The index is at 633 nm, from our DFT code's ε∞, with that spectrum's dispersion.", "check_against_measurements": {"summary": "Against measurements on dense films and bulk glasses of oxides and oxynitrides, this method's mean error, and its root-mean-square error in a change, were: density 1% low and 5% (45 cases); Young's modulus 18% low and 21% (29 cases); index 1% high and 3% (34 cases); dielectric constant κ 3% low and 37% (76 cases); Tauc gap 13% low and 23% (31 cases, and 1 with no value). Over amorphous materials of all sorts, they were 1% high and 2% for 50 bond lengths, and 1% high and 13% for 53 coordination numbers. No formation energy or thermal conductivity was compared. Those cases had ε∞ from VASP's finite field at one k-point, so the index and κ with our DFT code's ε∞ haven't been compared with measurements.", "properties": {"density": {"bar": "met", "least_change_taken_as_resolved": "12%"}, "Young's modulus": {"bar": "missed, with an error in a change of 21% (23% among films), against a bar of 11% and 64% for predicting no change", "least_change_taken_as_resolved": "26%"}, "refractive index": {"bar": "missed, with an error in a change of 4.1% among films, against a bar of 3.5% and 19% for predicting no change", "least_change_taken_as_resolved": "7%"}, "dielectric constant κ": {"bar": "missed, with an error in a change of 37% (45% among films), against a bar of 15% and 90% for predicting no change", "least_change_taken_as_resolved": "57%"}, "mean bond length": {"bar": "missed, with an error in a change of 2.7% among films, against a bar of 2% and 22% for predicting no change", "least_change_taken_as_resolved": "4%"}, "mean coordination number": {"bar": "missed, with an error in a change of 13% (15% among films), against a bar of 10% and 69% for predicting no change", "least_change_taken_as_resolved": "17%"}}}, "atoms_in_the_cell": {"Ga": 12, "O": 61, "Sn": 12, "Zn": 19}, "density_g_per_cm3": 5.887, "youngs_modulus_gpa": 109.759, "mean_coordination": 4.791, "mean_bond_length_angstrom": 1.992, "formation_energy_ev_per_atom": -1.747, "static_dielectric_constant": 14.42, "refractive_index": 2.077, "bulk_modulus_gpa": 105.063, "shear_modulus_gpa": 41.391, "electronic_dielectric_constant": 4.108, "hse06_gap_between_levels_at_gamma_ev": 2.535, "failures": [], "structure_from_the_learned_potential": {"cubic_cell_side_angstrom": 10.851, "positions_angstrom": {"Ga": [[10.09, 7.592, 7.575], [2.763, 3.969, 9.582], [8.343, 0.349, 3.49], [10.014, 3.182, 2.645], [8.356, 8.983, 5.31], [9.86, 8.437, 10.347], [1.039, 10.498, 8.107], [3.287, 1.075, 9.176], [10.132, 1.488, 5.578], [7.326, 4.479, 2.747], [5.899, 7.411, 2.08], [1.326, 6.707, 10.07]], "O": [[2.033, 5.161, 10.72], [3.888, 1.214, 4.218], [4.774, 4.655, 0.715], [4.531, 10.584, 9.678], [0.906, 6.729, 8.136], [7.255, 6.197, 2.142], [3.488, 3.344, 2.65], [8.264, 8.217, 0.434], [9.529, 1.484, 9.946], [1.103, 1.751, 5.013], [6.766, 4.782, 7.217], [0.416, 1.931, 1.774], [4.833, 7.239, 0.596], [6.536, 0.168, 4.086], [7.505, 1.217, 7.846], [6.576, 2.442, 10.583], [5.558, 7.742, 9.039], [6.205, 3.016, 2.655], [8.721, 0.209, 5.489], [10.375, 9.373, 8.77], [0.707, 4.022, 3.132], [4.156, 4.943, 8.768], [5.028, 0.791, 1.375], [4.649, 7.049, 3.428], [3.902, 9.453, 4.45], [3.273, 2.465, 10.528], [7.44, 10.3, 9.859], [7.326, 7.349, 4.973], [10.009, 8.485, 6.001], [1.668, 0.21, 9.789], [9.368, 1.909, 3.829], [1.105, 9.289, 3.44], [4.796, 2.068, 8.413], [4.413, 7.261, 6.598], [8.801, 7.38, 8.842], [9.417, 5.895, 6.698], [1.469, 3.493, 8.271], [10.608, 0.833, 7.404], [5.016, 10.585, 6.884], [10.276, 6.722, 3.518], [1.199, 4.628, 5.854], [7.286, 5.394, 10.189], [2.507, 1.078, 7.377], [10.575, 6.869, 0.121], [2.128, 6.429, 2.557], [8.558, 4.47, 4.174], [8.815, 9.367, 3.536], [6.101, 9.209, 2.151], [2.383, 8.189, 10.058], [8.498, 0.527, 1.628], [3.853, 3.565, 5.932], [1.914, 9.396, 6.869], [5.941, 4.767, 4.515], [9.545, 4.185, 9.103], [6.403, 2.406, 5.591], [10.781, 9.594, 0.814], [9.532, 2.996, 6.515], [3.32, 9.437, 1.75], [7.294, 9.357, 6.794], [8.784, 3.996, 1.508], [1.972, 7.241, 5.067]], "Sn": [[1.021, 5.698, 4.126], [2.822, 8.183, 3.301], [5.369, 5.901, 10.06], [4.799, 10.565, 2.996], [6.166, 0.923, 9.329], [5.522, 6.577, 5.158], [6.726, 0.431, 6.136], [2.062, 2.839, 6.414], [4.944, 2.696, 0.999], [7.842, 3.786, 5.894], [4.864, 2.992, 4.241], [10.263, 0.672, 0.698]], "Zn": [[7.42, 9.915, 0.992], [2.469, 7.418, 6.983], [10.317, 2.538, 8.473], [8.967, 6.323, 4.817], [4.258, 8.797, 10.42], [3.064, 5.091, 1.594], [1.924, 9.686, 0.387], [8.236, 5.496, 8.425], [1.851, 2.326, 3.176], [5.439, 8.763, 7.341], [8.301, 3.407, 10.467], [0.081, 4.918, 7.503], [0.821, 9.048, 5.278], [10.338, 8.52, 2.704], [5.131, 3.714, 7.51], [7.287, 8.395, 9.444], [8.657, 6.198, 0.68], [3.352, 10.73, 5.909], [8.983, 0.04, 8.467]]}}, "structure_relaxed_by_dft": {"cubic_cell_side_angstrom": 10.811, "positions_angstrom": {"Ga": [[10.18, 7.792, 7.776], [2.72, 4.004, 9.574], [8.392, 0.252, 3.373], [9.891, 3.228, 2.645], [8.388, 8.878, 5.328], [9.867, 8.502, 10.586], [1.053, 10.455, 8.194], [3.129, 1.163, 9.269], [10.19, 1.356, 5.496], [7.211, 4.428, 2.598], [5.924, 7.431, 2.149], [1.306, 6.689, 10.101]], "O": [[2.026, 5.169, 10.776], [4.005, 1.191, 4.333], [4.799, 4.616, 0.711], [4.352, 10.601, 9.657], [0.865, 6.654, 8.165], [7.266, 6.183, 2.049], [3.482, 3.311, 2.671], [8.155, 8.225, 0.322], [9.488, 1.535, 9.881], [1.203, 1.699, 5.009], [6.527, 4.959, 6.858], [0.452, 2.032, 1.715], [4.798, 7.24, 0.668], [6.592, 0.192, 4.031], [7.48, 1.364, 7.755], [6.478, 2.299, 10.449], [5.495, 7.782, 9.032], [6.21, 2.867, 2.548], [8.781, 0.099, 5.454], [10.316, 9.333, 8.935], [0.655, 4.016, 3.192], [4.042, 5.059, 8.738], [4.783, 0.753, 1.396], [4.753, 7.105, 3.578], [3.99, 9.458, 4.624], [3.153, 2.511, 10.591], [7.286, 10.292, 9.649], [7.321, 7.308, 4.911], [10.021, 8.302, 6.05], [1.492, 0.27, 9.959], [9.443, 1.775, 3.744], [1.23, 9.305, 3.621], [4.594, 2.251, 8.416], [4.439, 7.234, 6.601], [8.665, 7.26, 8.565], [9.125, 5.488, 6.365], [1.441, 3.437, 8.286], [10.549, 0.695, 7.402], [5.139, 10.734, 7.042], [10.33, 6.724, 3.465], [1.177, 4.623, 5.91], [7.188, 5.326, 10.013], [2.445, 1.033, 7.44], [10.467, 6.814, 0.117], [2.231, 6.394, 2.674], [8.55, 4.316, 3.939], [8.821, 9.237, 3.525], [6.133, 9.243, 2.12], [2.335, 8.204, 10.088], [8.583, 0.445, 1.509], [3.83, 3.6, 5.854], [1.921, 9.26, 7.064], [5.887, 4.761, 4.198], [9.404, 4.178, 8.908], [6.507, 2.474, 5.507], [0.031, 9.586, 0.995], [9.588, 2.838, 6.428], [3.352, 9.35, 1.924], [7.249, 9.339, 6.735], [8.715, 3.959, 1.348], [1.995, 7.176, 5.18]], "Sn": [[1.044, 5.672, 4.168], [2.925, 8.123, 3.508], [5.308, 5.939, 10.053], [4.808, 10.518, 3.049], [5.971, 0.913, 9.033], [5.618, 6.381, 5.294], [6.821, 0.49, 6.039], [2.066, 2.849, 6.421], [4.919, 2.632, 0.949], [7.995, 3.834, 5.825], [4.905, 2.973, 4.19], [10.384, 0.729, 0.608]], "Zn": [[7.296, 9.992, 0.814], [2.532, 7.3, 7.087], [10.275, 2.521, 8.361], [8.859, 6.259, 4.501], [4.261, 8.782, 10.37], [3.124, 5.072, 1.659], [2.016, 9.644, 0.571], [8.055, 5.481, 8.219], [1.81, 2.361, 3.141], [5.41, 8.778, 7.266], [8.214, 3.277, 10.323], [10.734, 4.935, 7.438], [0.888, 8.983, 5.431], [10.453, 8.565, 2.815], [5.038, 3.832, 7.451], [7.308, 8.368, 9.27], [8.586, 6.096, 0.534], [3.438, 10.784, 5.997], [8.884, 0.126, 8.47]]}}, "run_times": ["r²SCAN response to a field in our DFT code, 4 runs (102 to 104 atoms): 27 to 32 s each on one H100."]}